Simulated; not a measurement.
{"series": "Core levels after a step on hydroxylated monoclinic HfO₂(-111), with 2.3 terminal OH and 2.3 bridging OH per nm²: a precursor of Si binds at O–H and loses Cl as HCl", "what_changes": "the rest of the precursor", "about": "These values are gathered from the members' own records, and the series may have further members that aren't given here. A pair of members is compared in the methods that have both. The methods disagree on it if two put it in opposite orders, each by more than any stated margin, and it's otherwise too close to tell if one is within that margin. Signs are counted likewise. A percentage is null where the mean size is within the margin. Agreement between methods doesn't show that they're right.", "quantities": [{"quantity": "Si 2p3/2 binding energy from the clean face's vacuum level, in eV", "methods_and_checks": ["Plane-wave PAW DFT in VASP 6.6.1, as the difference of total energies with and without a core hole, corrected on a surface for the hole's periodic images. Each functional takes the same structure, which r²SCAN+rVV10 in our DFT code relaxed, mostly from a learned potential's proposal. Each element's binding energies are tied to one measured line, so the functionals' agreement on their size shows little, and it's their changes between members that test them. The runs have a frozen core, and on our test molecules r²SCAN's 2p shifts of Al, Si, P and S were on average 6 to 7% larger than all-electron PySCF's, by up to 0.6 eV, and some metals' were off by as large a share or more. A small shift whose initial- and final-state parts nearly cancel can be off by a larger one. A member with unlike atoms of an element gives the sort that its note names. Unless the quantity names an element, that atom can be of another element from one member to the next, as the one that binds comes first. Outside metals each face has its own zero, its vacuum level, so a change of binding energy between faces includes that of their potentials, and spectra wouldn't show it as it stands. Members can differ in their site and coverage, and their own records have the known errors."], "members": [{"member": "Si(nPr)Cl₃", "note": "2p3/2 of Si in C3H7Cl2Si, bonded to C and 2 Cl, and to 2 O of the surface; its sort is unchecked against measurements", "r²SCAN": 106.88, "HSE06": 107.0, "PBEsol": 106.73}, {"member": "SiCl₄", "note": "2p3/2 of Si in Cl3Si, bonded to 3 Cl, and to 2 O of the surface; its sort is unchecked against measurements", "r²SCAN": 107.69, "HSE06": 107.79, "PBEsol": 107.46}, {"member": "SiMe₃Cl", "note": "2p3/2 of Si in C3H9Si, bonded to 3 C, and to O of the surface; its sort is unchecked against measurements", "r²SCAN": 105.39, "HSE06": 105.41, "PBEsol": 105.34}, {"member": "Si₂Cl₆", "note": "2p3/2 of Si in Cl5Si2, bonded to 2 Cl and Si, and to 2 O of the surface; its own record has a doubt; its sort is unchecked against measurements", "r²SCAN": 106.85, "HSE06": 106.99, "PBEsol": 106.69}], "agreement": {"margin": 0.1, "all methods": {"on_each_member's_sign": {"agree": 4, "disagree": 0}, "on_each_pair's_order": {"agree": 5, "disagree": 0, "too_close_to_tell": 1}}, "HSE06 against r²SCAN": {"on_each_member's_sign": {"agree": 4, "disagree": 0}, "on_each_pair's_order": {"agree": 5, "disagree": 0, "too_close_to_tell": 1}, "mean_difference": 0.095, "mean_absolute_difference_as_percent_of_the_mean_size": 0.1, "mean_absolute_difference_in_changes_between_members_as_percent_of_their_mean_size": 5.5}, "PBEsol against r²SCAN": {"on_each_member's_sign": {"agree": 4, "disagree": 0}, "on_each_pair's_order": {"agree": 5, "disagree": 0, "too_close_to_tell": 1}, "mean_difference": -0.147, "mean_absolute_difference_as_percent_of_the_mean_size": 0.1, "mean_absolute_difference_in_changes_between_members_as_percent_of_their_mean_size": 7.9}}}, {"quantity": "Cl 2p3/2 binding energy from the clean face's vacuum level, in eV", "methods_and_checks": ["Plane-wave PAW DFT in VASP 6.6.1, as the difference of total energies with and without a core hole, corrected on a surface for the hole's periodic images. Each functional takes the same structure, which r²SCAN+rVV10 in our DFT code relaxed, mostly from a learned potential's proposal. Each element's binding energies are tied to one measured line, so the functionals' agreement on their size shows little, and it's their changes between members that test them. The runs have a frozen core, and on our test molecules r²SCAN's 2p shifts of Al, Si, P and S were on average 6 to 7% larger than all-electron PySCF's, by up to 0.6 eV, and some metals' were off by as large a share or more. A small shift whose initial- and final-state parts nearly cancel can be off by a larger one. A member with unlike atoms of an element gives the sort that its note names. Unless the quantity names an element, that atom can be of another element from one member to the next, as the one that binds comes first. Outside metals each face has its own zero, its vacuum level, so a change of binding energy between faces includes that of their potentials, and spectra wouldn't show it as it stands. Members can differ in their site and coverage, and their own records have the known errors."], "members": [{"member": "Si(nPr)Cl₃", "note": "2p3/2 of Cl in C3H7Cl2Si, bonded to Si, and to Hf of the surface; its sort is unchecked against measurements", "r²SCAN": 204.0, "HSE06": 204.0, "PBEsol": 203.99}, {"member": "SiCl₄", "note": "2p3/2 of Cl in Cl3Si, bonded to Si, and to Hf of the surface; its sort is unchecked against measurements", "r²SCAN": 204.41, "HSE06": 204.42, "PBEsol": 204.38}, {"member": "Si₂Cl₆", "note": "2p3/2 of Cl in Cl5Si2, bonded to Si, and to Hf of the surface; its own record has a doubt; its sort is unchecked against measurements", "r²SCAN": 204.04, "HSE06": 204.05, "PBEsol": 204.02}], "agreement": {"margin": 0.1, "all methods": {"on_each_member's_sign": {"agree": 3, "disagree": 0}, "on_each_pair's_order": {"agree": 2, "disagree": 0, "too_close_to_tell": 1}}, "HSE06 against r²SCAN": {"on_each_member's_sign": {"agree": 3, "disagree": 0}, "on_each_pair's_order": {"agree": 2, "disagree": 0, "too_close_to_tell": 1}, "mean_difference": 0.00667, "mean_absolute_difference_as_percent_of_the_mean_size": 0.0, "mean_absolute_difference_in_changes_between_members_as_percent_of_their_mean_size": 2.4}, "PBEsol against r²SCAN": {"on_each_member's_sign": {"agree": 3, "disagree": 0}, "on_each_pair's_order": {"agree": 2, "disagree": 0, "too_close_to_tell": 1}, "mean_difference": -0.02, "mean_absolute_difference_as_percent_of_the_mean_size": 0.0, "mean_absolute_difference_in_changes_between_members_as_percent_of_their_mean_size": 4.9}}}, {"quantity": "C 1s binding energy from the clean face's vacuum level, in eV", "methods_and_checks": ["Plane-wave PAW DFT in VASP 6.6.1, as the difference of total energies with and without a core hole, corrected on a surface for the hole's periodic images. Each functional takes the same structure, which r²SCAN+rVV10 in our DFT code relaxed, mostly from a learned potential's proposal. Each element's binding energies are tied to one measured line, so the functionals' agreement on their size shows little, and it's their changes between members that test them. The runs have a frozen core, and on our test molecules r²SCAN's 2p shifts of Al, Si, P and S were on average 6 to 7% larger than all-electron PySCF's, by up to 0.6 eV, and some metals' were off by as large a share or more. A small shift whose initial- and final-state parts nearly cancel can be off by a larger one. A member with unlike atoms of an element gives the sort that its note names. Unless the quantity names an element, that atom can be of another element from one member to the next, as the one that binds comes first. Outside metals each face has its own zero, its vacuum level, so a change of binding energy between faces includes that of their potentials, and spectra wouldn't show it as it stands. Members can differ in their site and coverage, and their own records have the known errors."], "members": [{"member": "Si(nPr)Cl₃", "note": "1s of C in C3H7Cl2Si, bonded to 2 H, C and Si; its sort is unchecked against measurements", "r²SCAN": 288.47, "HSE06": 288.53, "PBEsol": 288.59}, {"member": "SiMe₃Cl", "note": "1s of C in C3H9Si, bonded to 3 H and Si; its sort is unchecked against measurements", "r²SCAN": 289.09, "HSE06": 289.12, "PBEsol": 289.11}], "agreement": {"margin": 0.1, "all methods": {"on_each_member's_sign": {"agree": 2, "disagree": 0}, "on_each_pair's_order": {"agree": 1, "disagree": 0}}, "HSE06 against r²SCAN": {"on_each_member's_sign": {"agree": 2, "disagree": 0}, "on_each_pair's_order": {"agree": 1, "disagree": 0}, "mean_difference": 0.045, "mean_absolute_difference_as_percent_of_the_mean_size": 0.0, "mean_absolute_difference_in_changes_between_members_as_percent_of_their_mean_size": 4.8}, "PBEsol against r²SCAN": {"on_each_member's_sign": {"agree": 2, "disagree": 0}, "on_each_pair's_order": {"agree": 1, "disagree": 0}, "mean_difference": 0.07, "mean_absolute_difference_as_percent_of_the_mean_size": 0.0, "mean_absolute_difference_in_changes_between_members_as_percent_of_their_mean_size": 16.1}}}, {"quantity": "shift from the substrate's own line, of a surface atom that the species has changed, in eV", "methods_and_checks": ["Plane-wave PAW DFT in VASP 6.6.1, as the difference of total energies with and without a core hole, corrected on a surface for the hole's periodic images. Each functional takes the same structure, which r²SCAN+rVV10 in our DFT code relaxed, mostly from a learned potential's proposal. Each element's binding energies are tied to one measured line, so the functionals' agreement on their size shows little, and it's their changes between members that test them. The runs have a frozen core, and on our test molecules r²SCAN's 2p shifts of Al, Si, P and S were on average 6 to 7% larger than all-electron PySCF's, by up to 0.6 eV, and some metals' were off by as large a share or more. A small shift whose initial- and final-state parts nearly cancel can be off by a larger one. A member with unlike atoms of an element gives the sort that its note names. Unless the quantity names an element, that atom can be of another element from one member to the next, as the one that binds comes first. Outside metals each face has its own zero, its vacuum level, so a change of binding energy between faces includes that of their potentials, and spectra wouldn't show it as it stands. Members can differ in their site and coverage, and their own records have the known errors."], "members": [{"member": "Si(nPr)Cl₃", "note": "4f7/2 of surface Hf bonded to 6 O, and to Cl of the species; its sort is unchecked against measurements", "r²SCAN": 0.22, "HSE06": 0.24, "PBEsol": 0.2}, {"member": "SiCl₄", "note": "4f7/2 of surface Hf bonded to 6 O, and to Cl of the species; its sort is unchecked against measurements", "r²SCAN": 0.25, "HSE06": 0.27, "PBEsol": 0.22}, {"member": "SiMe₃Cl", "note": "1s of surface O bonded to Hf, and to Si of the species; its sort is unchecked against measurements", "r²SCAN": -0.02, "HSE06": -0.06, "PBEsol": -0.06}, {"member": "Si₂Cl₆", "note": "4f7/2 of surface Hf bonded to 6 O, and to Cl of the species; its own record has a doubt; its sort is unchecked against measurements. Its energy was slow to settle, probably as electrons drifted into a level that the hole pulls down, so every functional's value may include some or all of that transfer.", "HSE06": 0.2, "PBEsol": 0.16}]}]}